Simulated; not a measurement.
{"formula": "MnInPuCl6", "space_group": "P-31c", "property": "effective masses", "method": {"name": "r²SCAN+U+rVV10 without spin–orbit coupling or phonons, as the bare bands' conductivity masses, averaged over each edge's carriers at 300 K", "program": "The DFT code and BoltzTraP2 26.3.1"}, "notes": ["A carrier's mass is the harmonic mean over directions.", "The distance to the next band is the least at one k-point, among the states within 0.1 eV of the edge.", "The masses are averaged over magnetic domains.", "The moments are held in their order, which a real crystal may have lost at 300 K. Another order, even of nearly the same energy, can halve or double a heavy mass.", "Values are capped at 50 mₑ. A heavier mass is only rough, and the interpolation's noise can make it far too light.", "These masses can depend strongly on the U, and with the same U two codes differed by a quarter in one of our tests. Real carriers in such a crystal may hop as small polarons, which are left out.", "In reality an actinide's 5f bands are much changed by spin–orbit coupling and by correlation, which are left out, so the figures for any edge that is made of them are only a rough guide.", "The remaining notes are on the crystal's structure and ground state.", "A partly filled 5f shell has several states in r²SCAN, and a calculation can end in one that is up to 0.1 eV per atom above the lowest, with another gap and another ranking of the magnetic orders.", "r²SCAN puts the filled 5f levels of plutonium too high and the empty ones too low, so the real gap may be much wider than r²SCAN's, as it was by 1.5 to 2 eV in our tests of three dioxides.", "With spin–orbit coupling a gap in r²SCAN+U+rVV10 is usually too narrow, so it needn't be nearer the real one than the gap without.", "r²SCAN+U+rVV10 can choose the wrong magnetic order, or give one to a crystal that really has none."], "caution": "Some of these results are doubtful; see the notes after them.", "values": {"electron_mass_mₑ": "over 50", "electron_masses_by_direction_mₑ": {"in the ab plane": "over 50", "along c": "over 50"}, "electron_density_of_states_mass_mₑ": 24, "effective_density_of_conduction_states_at_300_K_per_cm3": 2.9e+21, "distance_to_the_next_conduction_band_of_its_spin_eV": 0.0, "hole_mass_mₑ": "over 50", "hole_masses_by_direction_mₑ": {"in the ab plane": "over 50", "along c": "over 50"}, "hole_density_of_states_mass_mₑ": 24, "effective_density_of_valence_states_at_300_K_per_cm3": 2.9e+21, "distance_to_the_next_valence_band_of_its_spin_eV": 0.0}, "structure": {"cell": {"a": 6.888, "c": 13.101}, "sites": [["Mn", "2c", "1/3", "2/3", 0.25], ["In", "2b", 0, 0, 0], ["Pu", "2d", "2/3", "1/3", 0.25], ["Cl", "12i", 0.0199, 0.3812, 0.1367]], "relaxed_in": "r²SCAN+U+rVV10 (U = 1.7 eV on Mn)", "starting_structure": "a calculated one from the Alexandria database"}, "ground_state": {"method": "r²SCAN+U+rVV10", "program": "dft", "energy_above_hull_meV_per_atom": 63, "magnetic_order": "antiferromagnetic"}, "notes_on_the_results": {"notes": ["Electrons: 790 mₑ in the ab plane and 290 along c, with a harmonic mean of 500. Their density-of-states mass, with all bands and valleys, is 23.7 mₑ. At the edge's own wavevector, the next band of its spin lies 0.02 eV higher. Among the states within 0.1 eV of the edge, that vertical distance falls to zero.", "Holes: 1800 mₑ in the ab plane and 1900 along c, with a harmonic mean of 1900. Their density-of-states mass, with all bands and valleys, is 23.9 mₑ. At the edge's own wavevector, the next band of its spin lies 0.01 eV lower. Among the states within 0.1 eV of the edge, that vertical distance falls to zero.", "The gap of these bands, 1.11 eV, is well under HSE06's, 3.15, so their edges may be other states than the real ones, or have other shapes.", "The magnetic cell is twice as large as the crystal's primitive cell. That folds the bands, so the next band can be the same one, brought from another wavevector.", "The interpolation failed our checks on a uniform k-mesh of 54 points, so these masses are from one of 144, with any finer points near the band edges.", "The remaining notes are on the crystal's structure and ground state.", "The ground state's moments on plutonium are the spins alone, without the orbital moments that spin–orbit coupling brings. The real moments on plutonium, and their order, may be quite different, or they may vanish.", "In its magnetic order, a distortion strains the crystal by up to 0.3% and shifts atoms by up to 0.03 Å, which is averaged out in the structure that is given.", "The ground state's band edges weren't searched for again with spin–orbit coupling, so its gap with that may be too wide."], "on_the_method": {"known_error": "We have no test on magnets or on bands as narrow as its electrons' and holes', whose masses depend strongly on the functional and the U, and whose real carriers often hop as small polarons."}}, "run_times": {"this_property": ["r²SCAN+U+rVV10 single point with band energies, 14 runs (36 atoms, 54 k-points, spin-polarised): from 5.9 min (bands at 20 k-points) to 15 min (bands at 160 k-points) on 16 vCPUs (Intel Xeon), summing to 2.3 h.", "BoltzTraP2, band interpolation and Boltzmann transport, 2 runs (36 atoms, 20 bands): 4 s (48 irreducible k-points) and 5 s (20 irreducible k-points) on 4 vCPUs.", "Together these used 37 vCPU-hours."]}}